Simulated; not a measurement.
{"formula": "BaSr2MnS4", "space_group": "Cmcm", "property": "dielectric response", "method": {"name": "r²SCAN+rVV10 finite displacements for the vibrations and the Born charges, by forces and Berry phases, and HSE06 perturbation theory for the electronic permittivity, at 0 K, in its magnetic order and averaged over that order's domains", "program": "dft", "known_error": "In our tests of this method on magnetic insulators in which HSE06 gave a value, most of them with a U, the electronic permittivity was typically 5% from the measured one (12 crystals, whose mean errors reached 10%), and the static one typically 7% (15, many measured at room temperature, whose mean errors reached 21%)."}, "notes": ["The indices and the reflectance, at normal incidence, hold well below the gap and above the vibrations, and the polarisability is by Clausius and Mossotti's relation. A single permittivity is a mean over directions, and the single index and the reflectance follow from the mean electronic permittivity. The principal indices are listed lowest first, and the birefringence is their spread.", "Tensors have x along a and y in the plane of a and b, and a Born tensor is that of the atom at its site's listed position, with a row for each direction of the field. An element's sites are numbered in the structure's order.", "The listed frequencies are harmonic, at Γ and transverse, with each degenerate set given once, and a negative one is imaginary. Stability away from Γ wasn't calculated.", "The remaining notes are on the crystal's structure and ground state.", "Without a U, the gap in r²SCAN+rVV10 of a compound with moments on an open d shell can be several times too narrow.", "r²SCAN+rVV10 can choose the wrong magnetic order, or give one to a crystal that really has none."], "caution": "Some of these results are doubtful; see the notes after them.", "structure": {"cell": {"a": 4.191, "b": 14.064, "c": 14.505}, "sites": [["Ba", "4c", 0, 0.1114, 0.25], ["Sr", "8f", 0, 0.3685, 0.0507], ["Mn", "4c", 0, 0.8414, 0.25], ["S", "4a", 0, 0, 0], ["S", "4c", 0, 0.4329, 0.25], ["S", "8f", 0, 0.2675, 0.6258]], "relaxed_in": "r²SCAN+rVV10", "starting_structure": "a calculated one from the Alexandria database"}, "values": {"static_permittivity": null, "electronic_permittivity": 4.51, "ionic_permittivity": null, "refractive_index": 2.12, "principal_refractive_indices": [2.115, 2.116, 2.143], "birefringence": 0.028, "reflectance_below_the_gap": 0.13, "electronic_polarisability_Å3_per_formula_unit": 27.5, "static_permittivity_tensor": null, "electronic_permittivity_tensor": [[4.59, 0, 0], [0, 4.48, 0], [0, 0, 4.47]], "born_charges_e": [{"site": "Ba", "mean": 2.67, "tensor": [[2.68, 0, 0], [0, 3.07, 0], [0, 0, 2.26]]}, {"site": "Sr", "mean": 2.35, "tensor": [[2.38, 0, 0], [0, 2.19, -0.09], [0, -0.15, 2.47]]}, {"site": "Mn", "mean": 1.68, "tensor": [[1.93, 0, 0], [0, 1.48, 0], [0, 0, 1.61]]}, {"site": "S1", "mean": -2.42, "tensor": [[-2.62, 0, 0], [0, -2.52, 0.36], [0, 0.33, -2.13]]}, {"site": "S2", "mean": -2.21, "tensor": [[-2.86, 0, 0], [0, -2.04, 0], [0, 0, -1.72]]}, {"site": "S3", "mean": -2.21, "tensor": [[-1.95, 0, 0], [0, -2.18, 0.2], [0, 0.2, -2.48]]}], "infrared_active_frequencies_cm-1": [-52, 60, 68, 78, 92, 105, 111, 129, 146, 168, 168, 177, 209, 228, 234, 244, 257, 259, 261, 314, 344], "permittivity_that_each_adds": null, "other_optical_frequencies_cm-1": [53, 58, 59, 61, 97, 111, 111, 116, 122, 133, 144, 156, 157, 161, 166, 172, 191, 225, 231, 235, 245, 256, 335, 338], "highest_polar_longitudinal_frequency_cm-1": 356}, "ground_state": {"method": "r²SCAN+rVV10", "program": "dft", "energy_above_hull_meV_per_atom": 41, "magnetic_order": "antiferromagnetic"}, "notes_on_the_results": {"notes": ["Those differ slightly, which adds to the error of any difference between the runs, and can by itself fail a check.", "Perturbation theory here doesn't take r²SCAN with spin, so the electronic permittivity is HSE06's, on the same structure. The field's k-mesh was a little too coarse. So HSE06's response is corrected by half of the change that PBEsol+U shows from that mesh to a converged one, since HSE06's electronic permittivity changed by about that share in our tests. Uncorrected, the mean electronic permittivity is 4.45.", "The static permittivity is too unsure to count as a result. A vibration at Γ is imaginary, at 52i cm⁻¹, so in r²SCAN+rVV10 the crystal would distort, unless zero-point motion or heat holds it. The ions' response holds only at a minimum. Moving the atoms along the vibration at 52i cm⁻¹ would lower the space group to Cmc2_1. From the electrons and the real vibrations alone, the static permittivity would be 10.3 along a, 11.2 along b and 9.74 along c, with a mean of 10.4. That leaves out a polar vibration that came out imaginary or at zero, so a real crystal's value may be far higher for a field along that vibration's dipole.", "The lowest optical vibration's kinetic energy is 58% S and 33% Ba, and the highest one's 82% S and 14% Mn.", "By site, the lowest vibration's kinetic energy is 52% S1 and 33% Ba.", "The structure's symmetry forbids piezoelectricity.", "For comparison, the crystal was relaxed again and calculated wholly in PBEsol, with a U of 3.9 eV on Mn, without dispersion forces. Its volume there is 1.3% smaller. Its gap on the k-mesh is then 2.19 eV. That gives a mean electronic permittivity of 5.14 and no firm static one, with the lowest vibration at 55i cm⁻¹. That relaxation, and any run in PBEsol with phonons or Berry phases, count in this record's times, but not in its values."]}, "run_times": {"this_property": ["r²SCAN+rVV10 finite-difference Γ-point phonons with their ground state (32 atoms, 18 k-points, spin-polarised): 8.8 min on 16 vCPUs (AMD EPYC).", "r²SCAN+rVV10 single point with Berry-phase polarisation, 28 runs (32 atoms, 32 k-points, spin-polarised): 18 s to 1.9 min each on 16 vCPUs, summing to 26 min.", "HSE06 single point (32 atoms, 6 k-points, spin-polarised): 40 s on 16 vCPUs (AMD EPYC).", "HSE06 DFPT permittivity and Born charges with their ground state (32 atoms, 6 k-points, spin-polarised): 56 min on 32 vCPUs (AMD EPYC).", "PBEsol+U single point (32 atoms, 12 k-points, spin-polarised): 27 s on 4 vCPUs (AMD EPYC).", "PBEsol+U single point, 2 runs (32 atoms, 48 k-points, spin-polarised): 22 to 25 s each on 16 vCPUs (AMD EPYC).", "PBEsol+U single point with band energies, 5 runs (32 atoms, 48 k-points, spin-polarised): from 46 s (bands at 10 k-points) to 2.2 min (bands at 49 k-points) on 16 vCPUs, summing to 6.2 min.", "PBEsol+U DFPT permittivity and Born charges with their ground state (32 atoms, 6 k-points, spin-polarised): 5.0 min on 16 vCPUs (Intel Xeon).", "PBEsol+U DFPT permittivity and Born charges with their ground state (32 atoms, 18 k-points, further k-points of its own for the field's response, spin-polarised): 2.9 min on 16 vCPUs (AMD EPYC).", "PBEsol+U relaxation (32 atoms, 12 k-points, spin-polarised, 5 steps): 25 s on 16 vCPUs (AMD EPYC).", "PBEsol+U DFPT Γ-point phonons, permittivity and Born charges with their ground state (32 atoms, 18 k-points, further k-points of its own for the field's response, spin-polarised): 5.0 min on 16 vCPUs (AMD EPYC).", "Together these used 45 vCPU-hours."]}}